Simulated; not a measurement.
{"formula": "Pd3Cd", "space_group": "I4/mmm", "property": "Bader charges", "method": {"name": "r²SCAN, with Bader's analysis of the density", "program": "our DFT code", "known_error": "In our tests on over 100 crystals, our DFT code's and VASP's mean charges of an element differed by 0.01 e in the median, and by about 0.3 e at most, in perchlorates, where our DFT code's match a calculation with all the electrons."}, "notes": ["A Bader charge is not an oxidation state: in a salt it's usually smaller, and in an alloy it also counts how the atoms share the space.", "Our own script averages the atoms' charges, and gives any maximum of the density on a bond between two like atoms of a non-metal or metalloid to those atoms.", "Electrons between the atoms, as in an electride, count as an atom's unless the density has a maximum there."], "caution": "The crystal's structure or ground state is in some doubt; see the notes after the results.", "structure": {"cell": {"a": 3.999, "c": 7.936}, "sites": [["Pd", "2a", 0, 0, 0], ["Pd", "4d", 0, 0.5, 0.25], ["Cd", "2b", 0, 0, 0.5]], "relaxed_in": "r²SCAN", "starting_structure": "a calculated one from the Materials Project"}, "values": {"mean_charges_e": {"Pd": -0.18, "Cd": 0.54}, "mean_basin_volumes_Å3": {"Pd": 16.3, "Cd": 14.6}}, "ground_state": {"method": "r²SCAN", "program": "our DFT code", "energy_above_hull_meV_per_atom": 0, "magnetic_order": "none"}, "notes_on_the_results": {"notes": ["The remaining notes are on the crystal's structure and ground state.", "Learned potentials relaxed some other structures of this formula and put them higher, and DFT didn't calculate them, so one may still be lower."]}, "run_times": {"this_property": ["Our DFT code, r²SCAN single point with Bader charges (4 atoms, 3,456 k-points): 11 s on 4 vCPUs (AMD EPYC)."]}}